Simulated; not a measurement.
{"formula": "Ti2WZn", "space_group": "Fm-3m", "property": "relaxed structure and formation energy", "method": {"name": "r²SCAN", "program": "our DFT code", "known_error": "On alloys and other crystals with few anions or none in our tests, it missed measured formation enthalpies by 0.05 eV per atom and volumes by 1.5% on average. Its competing phases and elements may have used any of our builds. Put on one zero, their energies agreed within 0.13 meV per atom in nine of ten, but about one magnetic run in fifty ended in another state."}, "notes": ["A learned potential took the relaxation's first steps, and DFT finished it. No distortion of lower symmetry was looked for, except any that an order of spins or orbitals brings, so the crystal may be unstable against one.", "The values with spin–orbit coupling rest on a further run, with no atom moved. All the others leave it out. In our tests on six compounds, our DFT code and VASP differed by 0.01 eV per atom on average in the coupling's effect on the formation energy.", "The hull is built from a list of measured and predicted phases of these elements, in the same method. Most of those were relaxed by a learned potential and then loosely by DFT, which in a few left the potential's cell as it was.", "In our tests the cohesive energies of 22 transition metals missed by 0.4 eV per atom on average, and a compound carries its elements' errors in proportion.", "The states at the Fermi level are averaged over about 0.1 eV.", "The formation energy is relative to ω-Ti (lower in r²SCAN than its usual form), bcc W and hcp Zn.", "Our list of phases has no other structure of this formula, so none was compared."], "structure": {"cell": {"a": 6.289}, "sites": [["Ti", "8c", 0.25, 0.25, 0.25], ["W", "4a", 0, 0, 0], ["Zn", "4b", 0.5, 0.5, 0.5]], "relaxed_in": "r²SCAN", "before_relaxation": {"source": "a calculated one from the Alexandria database", "space_group": "Fm-3m", "cell": {"a": 6.322}, "sites": [["Ti", "8c", 0.25, 0.25, 0.25], ["W", "4a", 0, 0, 0], ["Zn", "4b", 0.5, 0.5, 0.5]]}}, "values": {"formation_energy_eV_per_atom": -0.083, "energy_above_hull_meV_per_atom": 78, "cohesive_energy_eV_per_atom": 4.79, "band_gap_eV": 0.0, "states_at_fermi_level_per_eV_per_atom": 0.94, "unenhanced_sommerfeld_coefficient_mJ_per_K2_per_mol_of_atoms": 2.21, "density_g_per_cm3": 9.21, "volume_Å3_per_atom": 15.54, "magnetic_order": "none", "formation_energy_with_spin_orbit_eV_per_atom": -0.07, "band_gap_with_spin_orbit_eV": 0.0, "states_at_fermi_level_with_spin_orbit_per_eV_per_atom": 0.93, "dimensions_of_bonding": 3, "is_polar": false, "nearest_neighbours_Å": {"Ti–W": 2.72, "Ti–Zn": 2.72}, "neighbours": {"Ti": "4 Zn at 2.72 Å, 4 W at 2.72 Å and 6 Ti at 3.14 Å", "W": "8 Ti at 2.72 Å and 6 Zn at 3.14 Å", "Zn": "8 Ti at 2.72 Å and 6 W at 3.14 Å"}, "lowest_mixture_of_other_formulas": [{"formula": "Ti2Zn", "space_group": "I4/mmm", "share_of_atoms": 0.562, "formation_energy_eV_per_atom": -0.18, "structure_is_from": "the Materials Project"}, {"formula": "TiW4", "space_group": "R-3m", "share_of_atoms": 0.312, "formation_energy_eV_per_atom": -0.085, "structure_is_from": "our own calculations"}, {"formula": "TiZn", "space_group": "P4/mmm", "share_of_atoms": 0.125, "formation_energy_eV_per_atom": -0.263, "structure_is_by_analogy": true}], "energy_above_that_mixture_meV_per_atom": 78}, "notes_on_the_results": {"notes": ["No lower state came from starting with parallel or opposed spins."]}, "run_times": {"relaxation_and_ground_state": ["The learned potential PET-MAD, first guess at the structure, which DFT may not use (4 atoms): 8 s on 4 vCPUs (AMD EPYC).", "Our DFT code, r²SCAN single point, 10 runs: from 6 s (4 atoms, 8×8×8 k-mesh, light settings) to 24 s (8 atoms, 256 k-points, spin-polarised, light settings) on 4 vCPUs (Intel Xeon), summing to 2.4 min.", "Our DFT code, r²SCAN relaxation, 2 runs (4 atoms, 4 steps): 9 s (9×9×9 k-mesh) and 12 s (15×15×15 k-mesh) on 4 vCPUs (Intel Xeon).", "Our DFT code, r²SCAN single point with band energies (4 atoms, 9×9×9 k-mesh, bands at 132 k-points): 7 s on 4 vCPUs (Intel Xeon).", "Our DFT code, r²SCAN single point with density of states (4 atoms, 13×13×13 k-mesh): 12 s on 4 vCPUs (Intel Xeon).", "Our DFT code, r²SCAN+SOC single point with density of states (4 atoms, 13×13×13 k-mesh): 4 s on 16 vCPUs (AMD EPYC).", "Together these used 14 vCPU-minutes."]}}